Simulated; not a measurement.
{"formula": "In3PO4", "space_group": "P6_3", "property": "orbital make-up of the electronic states", "method": {"name": "r²SCAN, with Löwdin's projections of the states", "program": "our DFT code", "known_error": "In our tests on 61 crystals, our DFT code and VASP agreed within 0.05 eV on a centre and 1 point on a share nine times in ten, but another choice of orbitals often changes a share by 10 to 60% of itself, and typically moves a centre by 0.1 eV, or by 0.3 for an early metal's d and 0.7 for a metal's p."}, "notes": ["Our DFT code projects the states on free atoms' orbitals, made orthogonal by Löwdin's method, and our own script averages over energy, so counts and shares are approximate.", "A shell's centre is the mean energy of the middle 80% of its filled states, over all its element's atoms, and its marks are the means around their 10% and 90% points. Its count includes its share of the bonds, so a formally empty shell has one too.", "What a shell has below the lowest energy that is counted, as in the 2s bands of N, O and F, is left out, so its count can be short.", "Energies are from the valence-band top, and states are counted down to −12 eV, or −17 for In 5s. A shell may have gaps between its marks, so its centre is a mean and needn't be a level. Weight in a distant band can pull a mark far out, and the centre too.", "The shares of the highest filled and the lowest empty state are means over any states that are degenerate with them. Those within 0.3 eV can differ, since a flatter band nearby can outweigh that state.", "The rest of the states lies in shells that aren't named, such as most elements' outer s, or in no orbital, as between the atoms.", "These states are calculated without spin–orbit coupling, which would split In 5p.", "The remaining notes are on the crystal's structure and ground state.", "The gap of an oxide of Zn, Cd, In or tetravalent Sn in r²SCAN is often half the real one."], "values": {"filled_shells": {"In 5s": {"electrons_per_atom": 1.5, "centre_eV": -3.29, "lower_mark_eV": -7.4, "upper_mark_eV": -0.9}, "In 5p": {"electrons_per_atom": 0.9, "centre_eV": -4.07, "lower_mark_eV": -7.8, "upper_mark_eV": -1.3}, "P 3p": {"electrons_per_atom": 1.1, "centre_eV": -7.78, "lower_mark_eV": -8.3, "upper_mark_eV": -5.7}, "O 2p": {"electrons_per_atom": 4.9, "centre_eV": -5.54, "lower_mark_eV": -8.5, "upper_mark_eV": -3.2}}, "shares_within_0.3_eV_of_the_valence_band_top_percent": {"In 5s": 73, "O 2p": 14, "In 5p": 10, "P 3p": 1, "the rest": 2}, "shares_within_0.3_eV_of_the_conduction_band_bottom_percent": {"In 5p": 78, "O 2p": 6, "In 5s": 4, "the rest": 11}, "shares_of_the_highest_filled_state_percent": {"In 5s": 79, "O 2p": 14, "In 5p": 4, "P 3p": 1, "the rest": 2}, "shares_of_the_lowest_empty_state_percent": {"In 5p": 81, "O 2p": 5, "In 5s": 2, "the rest": 12}}, "structure": {"cell": {"a": 8.324, "c": 4.835}, "sites": [["In", "6c", 0.0871, 0.351, 0], ["P", "2b", "1/3", "2/3", 0.5107], ["O", "2b", "1/3", "2/3", 0.1896], ["O", "6c", 0.1319, 0.5513, 0.6177]], "relaxed_in": "r²SCAN", "starting_structure": "a calculated one, made by putting other elements into a structure from the Materials Project or the Crystallography Open Database and relaxing it with the learned potential PET-OMat"}, "ground_state": {"method": "r²SCAN", "program": "our DFT code", "energy_above_hull_meV_per_atom": 51, "magnetic_order": "none"}, "run_times": {"this_property": ["Our DFT code, r²SCAN single point with density of states (16 atoms, 96 k-points, 768-point k-mesh for the density of states): 19 s on 16 vCPUs (AMD EPYC)."]}}